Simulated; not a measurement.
{"formula": "Rb2CdGeTe4", "space_group": "I-42m", "property": "refractive index and optical absorption", "method": {"name": "r²SCAN+rVV10 by independent particles, moved to HSE06's gap, without excitons, local fields, phonons or spin–orbit coupling", "program": "dft", "known_error": "In our tests on 54 crystals with direct gaps over 1.2 eV, it missed the refractive index measured below the gap by 3% on average, while Abbe numbers were about a quarter too high, and absorption near the edge was often only half the measured."}, "notes": ["If p, d or f levels of Te form a band edge, spin–orbit coupling mixes them, which can brighten a weak or forbidden transition, though not one that parity forbids, and can shrink the spread between polarisations.", "The onsets share the error of HSE06's gap. In our tests on 150 semiconductors to which it gave 1 to 4 eV, HSE06 missed the measured gap by 0.3 eV on average, and was up to about 1 eV too narrow in ionic ones.", "Coordinates of k are in the reciprocal axes of the conventional cell.", "The remaining notes are on the crystal's structure and ground state.", "Without spin–orbit coupling, a narrow gap in r²SCAN+rVV10 of a compound of Sb, Te, Hg or Tl can be too wide as well as too narrow.", "With spin–orbit coupling a gap in r²SCAN+rVV10 is usually too narrow, so it needn't be nearer the real one than the gap without."], "caution": "Some of these results are doubtful; see the notes after them.", "values": {"refractive_index_at_long_wavelengths": 2.59, "electronic_permittivity": 6.69, "refractive_index_at_589_nm": 3.05, "refractive_index_at_589_nm_by_polarisation": {"across c": 2.92, "along c": 3.31}, "birefringence_at_long_wavelengths": 0.279, "birefringence_at_589_nm": 0.387, "abbe_number": null, "onset_of_direct_absorption_at_1_per_μm_eV": 1.98, "onset_above_band_gap_eV": 0.68, "onset_of_direct_absorption_at_10_per_μm_eV": 2.39, "direct_absorption_at_589_nm_per_μm": 1.9, "efficiency_of_an_ideal_solar_cell_0.5_μm_thick_by_direct_absorption_percent": 15.5}, "structure": {"cell": {"a": 8.752, "c": 7.271}, "sites": [["Rb", "4c", 0, 0.5, 0], ["Cd", "2a", 0, 0, 0], ["Ge", "2b", 0, 0, 0.5], ["Te", "8i", 0.1655, 0.1655, 0.2755]], "relaxed_in": "r²SCAN+rVV10", "starting_structure": "a calculated one, made by putting other elements into a structure from the Materials Project or the Crystallography Open Database and relaxing it with the learned potential PET-OMat"}, "ground_state": {"method": "r²SCAN+rVV10", "program": "dft", "energy_above_hull_meV_per_atom": 0, "magnetic_order": "none"}, "notes_on_the_results": {"notes": ["Every transition is moved up by 0.50 eV, which makes the least direct gap 1.56 eV, as in HSE06. The band gap in HSE06 is 1.30 eV, and without phonons nothing is absorbed between the two.", "The transition across r²SCAN+rVV10's least direct gap, at the zone-boundary point k = (1, 0, 0), is forbidden or nearly so: its Kane energy 2|p|²/m is under 0.01 eV. The first transition at that point whose mean Kane energy is 1 eV or more lies 2.07 eV higher.", "Direct absorption that is under 1 per μm, but can still matter in a thick piece, begins at the least direct gap of 1.56 eV.", "Some polarisation reaches 1 per μm at 1.93 eV, and at 2.06 eV all of them do, a spread of 0.14 eV. By axis, it is first reached at 1.93 eV across c and 2.06 eV along c.", "Up to 9 eV, the mean ε₂, smoothed by 0.1 eV, has peaks of 6.2 at 3.1 eV, 11 at 4.6 eV, 9.4 at 5.3 eV and 8.4 at 6.0 eV.", "Light of 589 nm lies above the direct gap, so the index there is the real part of a complex one, which we haven't tested and which can change fast with the wavelength. The mean index rises by 0.2176 from 656 to 486 nm, for an Abbe number of 9.5, which doesn't count, since the crystal absorbs at or near those wavelengths.", "Sunlight (AM1.5G) offers 35.8 mA/cm² above the band gap of 1.30 eV, of which a film 500 nm thick on a mirror, with no reflection at its front, absorbs 17.1 by direct transitions. With only the radiative loss of a perfect absorber with that gap, a film's efficiency would be 15.5%.", "Spin–orbit coupling, which is left out, narrows the least direct gap by 0.06 eV, and may move the onsets by as much."]}, "run_times": {"this_property": ["HSE06 single point with band energies (8 atoms, 63 k-points, bands at 6 k-points): 27 s on 16 vCPUs (AMD EPYC).", "r²SCAN+rVV10 single point with independent-particle optics (8 atoms, 5×5×5 k-mesh, 106 bands, k·p interpolation between the k-points): 67 s on 4 vCPUs (Intel Xeon).", "r²SCAN+rVV10 single point with independent-particle optics (8 atoms, 5×5×5 k-mesh, 1 k-point for the optics, 14 empty bands): 49 s on 4 vCPUs (Intel Xeon).", "Together these used 15 vCPU-minutes."]}}